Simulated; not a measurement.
{"formula": "CoCr(BO3)2", "space_group": "R-3", "property": "electronic permittivity and Born charges", "method": {"name": "HSE06 perturbation theory, with the ions held, on the structure from r²SCAN+U (U = 2.3 eV on Co and 1 eV on Cr), in its magnetic order and averaged over that order's domains", "program": "dft", "known_error": "In our tests of HSE06 on 15 magnetic insulators, beside four in which it gave no value or didn't finish, the electronic permittivity was typically 6% from the measured one, and no crystal's mean error was much over 10%, except in two compounds of Eu, whose values were 20 and 51% too high."}, "notes": ["The indices and the reflectance, at normal incidence, hold well below the gap and above the vibrations, and the polarisability is by Clausius and Mossotti's relation. A single permittivity is a mean over directions, and the single index and the reflectance follow from the mean electronic permittivity. The principal indices are listed lowest first, and the birefringence is their spread.", "Tensors have x along a and y in the plane of a and b, and a Born tensor is that of the atom at its site's listed position, with a row for each direction of the field.", "The structure's stability wasn't tested in HSE06.", "The remaining notes are on the crystal's structure and ground state.", "In our tests on oxides, the gap in r²SCAN with a U missed measured ones by 0.5 eV on average, and was about as often too wide as too narrow.", "r²SCAN+U can choose the wrong magnetic order, or give one to a crystal that really has none."], "values": {"electronic_permittivity": 4.55, "refractive_index": 2.13, "principal_refractive_indices": [2.064, 2.166, 2.166], "birefringence": 0.102, "reflectance_below_the_gap": 0.131, "electronic_polarisability_Å3_per_formula_unit": 10.7, "electronic_permittivity_tensor": [[4.69, 0, 0], [0, 4.69, 0], [0, 0, 4.26]], "born_charges_e": [{"site": "Co", "mean": 2.77, "tensor": [[2.69, 0.11, 0], [-0.11, 2.69, 0], [0, 0, 2.93]]}, {"site": "Cr", "mean": 3.45, "tensor": [[3.22, -0.21, 0], [0.21, 3.22, 0], [0, 0, 3.91]]}, {"site": "B", "mean": 2.38, "tensor": [[3.06, 0.19, 0], [-0.19, 3.06, 0], [0, 0, 1.04]]}, {"site": "O", "mean": -1.83, "tensor": [[-1.79, 0.25, 0.6], [0.34, -2.22, 0.39], [0.53, 0.28, -1.49]]}]}, "structure": {"cell": {"a": 4.525, "c": 14.041}, "sites": [["Co", "3a", 0, 0, 0], ["Cr", "3b", 0, 0, 0.5], ["B", "6c", 0, 0, 0.2535], ["O", "18f", 0.0059, 0.3067, 0.748]], "relaxed_in": "r²SCAN+U (U = 2.3 eV on Co and 1 eV on Cr)", "starting_structure": "a calculated one from the Open Quantum Materials Database"}, "ground_state": {"method": "r²SCAN+U", "program": "dft", "energy_above_hull_meV_per_atom": 30, "magnetic_order": "antiferromagnetic"}, "run_times": {"this_property": ["HSE06 single point (20 atoms, 32 k-points, spin-polarised): 5.7 min on 16 vCPUs (Intel Xeon).", "HSE06 DFPT permittivity and Born charges with their ground state (20 atoms, 32 k-points, further k-points of its own for the field's response, spin-polarised): 11 min on 16 vCPUs (Intel Xeon).", "Together these used 4.4 vCPU-hours."]}}